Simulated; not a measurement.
{"what": "The least recoil energy that knocks Cl off a surface, as in sputtering and in the ion step of plasma atomic layer etching", "surface": "bare Al(100), then modified (added Cl: 1 in the cell, or 0.8 per nm²)", "kick": "It's given to the Cl atom, along the outward normal.", "series": "Other records change the material, its ending, the modifier, its coverage, the kicked atoms or the angle.", "method": "Born–Oppenheimer molecular dynamics in plane-wave PAW DFT, with r²SCAN in VASP, a cutoff of 400 eV and no dipole correction. It has a shifted 2×2 mesh, Gaussian smearing of 0.2 eV, whose free energy it follows, and the PAW files Al and Cl.", "search": "The kicked atoms are given one common velocity, and the rest start still, at 0 K. Velocity Verlet moves them on VASP's forces, with no thermostat and a time step that keeps each move under about 0.1 Å. As bonds stretch, the electrons are solved again from spin-polarised starts, and a lower state is taken. A trial near the threshold then goes back to about where that state became the lower. The energy that it still gains is added to the outward motion of the kicked atoms and their ligands. A trial ends once the leading atom has turned back, or has come clear, with whatever it carries, by 2.5 Å more than the covalent radii's sum and at least 4 Å, or by 0.8 Å less once it's over the whole slab and pulled by under 0.2 eV/Å. One that does neither in 1.6 ps or 700 steps, or that nears the slab's next image, counts as not leaving. One that is clear counts as leaving if it has energy to spare. That is its kinetic energy along the normal, less the binding that remains and the numerical drift of the total energy, of which a hot molecule, or one with atoms that weren't kicked, is charged only its rise's share. The binding comes from the slab and the fragment calculated apart, each neutral and as it stands. Kicks are tried until one that takes it off and one that doesn't lie within 6%. That assumes that a stronger kick never does less, which can fail where the atom runs into others or can take them with it. Where that seemed likely, a weaker kick was tried too.", "limits": "This is one site and one direction, and counts only the first flight. What leaves is taken to be neutral, and the electrons stay in their lowest state that was found. Their total spin is free to change, which a real flight may be too quick for, and would then cost more. There are no vibrations, which would spread the threshold, and no spin–orbit coupling, which would lower it for a heavy open-shell atom. It isn't the ion energy at which sputtering begins, since an ion passes on only part of its energy, and that has to be turned outwards.", "check_against_measurements": "Three thresholds in r²SCAN were checked against electron-beam damage. A threshold's largest part is the energy to free an atom, which was checked by 24 elements' cohesive energies, without zero-point or spin–orbit terms. In r²SCAN those are a mean of 0.36 eV (6%) off, and the differences between elements 0.51 eV (25%), of which 94% have the right sign. The three thresholds meet the marks that were set beforehand, but those differences miss theirs, of 20%, so a comparison between elemental solids is rough. Its bonds to other elements weren't checked.", "slab": "Al₈₀Cl, over 127 Å². The slab was cut from the bulk crystal, with 5 atomic layers. The lowest 2 are held at the bulk's places. The modified layer is the lowest, in r²SCAN+rVV10 in our DFT code, of those that learned potentials proposed after 6,220 trial structures. A plasma leaves a layer that is less ordered, and often thicker. Its lattice is r²SCAN+rVV10's, from our DFT code. Its free atoms were relaxed in r²SCAN in VASP, to a largest force of 0.04 eV/Å.", "threshold_in_r²SCAN": {"eV": 3.88, "between_eV": [3.765, 3.972], "found": "where the spare energy vanishes, by interpolation", "the_Cl_leaves_just_above_it_as": "Cl", "ratio_to_the_frozen_removal_energy": 1.13}, "doubts": ["Some of these results are doubtful; see the notes after them."], "the_kicked_atoms": {"about": "In r²SCAN, before the kick. Bonds are judged by distance, up to 1.25 times the covalent radii's sum, but none is counted between a compound's cations, and only one for an H on a non-metal. Bader's charges scatter by about 0.1 e between like atoms.", "kicked_mass_Da": 35.5, "depth_of_the_Cl_under_the_highest_atom_Å": 0.0, "bonds_to_the_rest_Å": {"Cl–Al": [2.37, 2.38]}, "Bader_charges_e": {"the_kicked_Cl": -0.89, "mean_of_the_atoms_that_hold_it": {"Al": 0.4}}}, "frozen_removal_energy": {"about": "The energy to take the kicked atoms far away with every atom frozen, theirs and the slab's, as single points on the r²SCAN structure. The slab and the free atoms are each neutral, and each the lowest that a few starting spins led to. The other methods start from r²SCAN's electronic states, and only rVV10 has long-range dispersion. Nothing relaxes, so it's more than a desorption energy.", "eV": {"r²SCAN": 3.43, "r²SCAN+rVV10": 3.54, "PBEsol": 3.69, "RPBE": 3.1}, "the_methods": "agree that it costs energy", "spread_eV": 0.59, "spread_%_of_r²SCAN's": 17.2, "moments_in_r²SCAN_μB": {"free Cl": 1, "the slab that is left": 0.02}}, "trials_in_r²SCAN": [{"kick_eV": 3.765, "outcome": "Cl comes clear, but would fall back", "after_fs": 113, "steps_calculated": 38, "highest_rise_Å": 3.23, "kinetic_energy_along_the_normal_eV": 0.62, "binding_that_remains_eV": 0.79, "spare_eV": -0.14, "gained_by_changes_of_spin_state_eV": 0.01, "drift_of_the_total_energy_%_of_the_kick": -0.9}, {"kick_eV": 3.972, "outcome": "Cl leaves", "after_fs": 104, "steps_calculated": 37, "highest_rise_Å": 3.24, "kinetic_energy_along_the_normal_eV": 0.86, "binding_that_remains_eV": 0.77, "spare_eV": 0.12, "gained_by_changes_of_spin_state_eV": 0.01, "drift_of_the_total_energy_%_of_the_kick": -0.7}, {"kick_eV": 5.101, "outcome": "Cl leaves", "after_fs": 75, "steps_calculated": 35, "highest_rise_Å": 3.11, "kinetic_energy_along_the_normal_eV": 2.08, "binding_that_remains_eV": 0.73, "spare_eV": 1.4, "drift_of_the_total_energy_%_of_the_kick": -1.0}], "the_slowest_flight_that_left": {"about": "In r²SCAN, after the kick of 3.972 eV. The rise, the kinetic energy and the pull are along the normal, for the centre of mass of the kicked atoms with any ligands that hung on them, less any that have broken away. Their moment is that within the PAW spheres, which hold only part of it.", "columns": ["fs", "rise_Å", "kinetic_energy_eV", "the_cell's_potential_energy_eV", "pull_back_eV_per_Å", "moment_μB"], "rows": [[12.98, 0.59, 3.37, 0.58, 1.54, 0.0], [23.96, 1.03, 2.69, 1.19, 1.5, 0.0], [39.03, 1.56, 1.96, 1.81, 1.17, 0.0], [53.56, 2.01, 1.5, 2.23, 0.91, 0.0], [73.72, 2.54, 1.11, 2.66, 0.59, 0.0], [96.52, 3.07, 0.91, 2.95, 0.3, 0.31]], "hardest_pull_eV_per_Å": 1.56, "at_a_rise_of_Å": 0.76, "as_Cl_comes_clear": {"angle_from_the_normal_deg": 0, "kinetic_energy_of_its_sideways_motion_eV": 0.0, "kinetic_energy_of_the_slab_eV": 0.08, "largest_move_of_an_atom_of_the_slab_Å": 0.5}}, "least_energy_of_a_particle_that_could_give_the_kick": {"about": "By the kinematics of one elastic head-on collision, from the r²SCAN threshold. They hold only for one direct hit from behind the atom, as by an electron that has crossed a thin foil, and aren't thresholds for a plasma's ions.", "an_ion_eV": {"He": 10.6, "Ne": 4.19, "Ar": 3.89, "Kr": 4.64, "Xe": 5.79}, "an_electron_keV": 59.2}, "tests_of_the_method": {"The frozen removal energy in r²SCAN on a Γ-centred 3×3 mesh": {"eV": 3.42, "difference_eV": -0.01, "difference_%": -0.2}}, "structure": {"about": "In Å, with atoms counted from 0.", "cell": [[11.281, 0.0, 0.0], [0.0, 11.281, 0.0], [0.0, 0.0, 24.0]], "symbols": ["Al", "Al", "Al", "Al", "Al", "Al", "Al", "Al", "Al", "Al", "Al", "Al", "Al", "Al", "Al", "Al", "Al", "Al", "Al", "Al", "Al", "Al", "Al", "Al", "Al", "Al", "Al", "Al", "Al", "Al", "Al", "Al", "Al", "Al", "Al", "Al", "Al", "Al", "Al", "Al", "Al", "Al", "Al", "Al", "Al", "Al", "Al", "Al", "Al", "Al", "Al", "Al", "Al", "Al", "Al", "Al", "Al", "Al", "Al", "Al", "Al", "Al", "Al", "Al", "Al", "Al", "Al", "Al", "Al", "Al", "Al", "Al", "Al", "Al", "Al", "Al", "Al", "Al", "Al", "Al", "Cl"], "positions": [[1.41, 1.41, 2.0], [1.41, 4.23, 2.0], [1.41, 7.051, 2.0], [1.41, 9.871, 2.0], [4.23, 1.41, 2.0], [4.23, 4.23, 2.0], [4.23, 7.051, 2.0], [4.23, 9.871, 2.0], [7.051, 1.41, 2.0], [7.051, 4.23, 2.0], [7.051, 7.051, 2.0], [7.051, 9.871, 2.0], [9.871, 1.41, 2.0], [9.871, 4.23, 2.0], [9.871, 7.051, 2.0], [9.871, 9.871, 2.0], [2.82, 2.82, 3.994], [2.82, 5.64, 3.994], [2.82, 8.461, 3.994], [2.82, 0.0, 3.994], [5.64, 2.82, 3.994], [5.64, 5.64, 3.994], [5.64, 8.461, 3.994], [5.64, 0.0, 3.994], [8.461, 2.82, 3.994], [8.461, 5.64, 3.994], [8.461, 8.461, 3.994], [8.461, 0.0, 3.994], [0.0, 2.82, 3.994], [0.0, 5.64, 3.994], [0.0, 8.461, 3.994], [0.0, 0.0, 3.994], [4.234, 4.229, 6.069], [4.229, 7.049, 6.068], [4.229, 9.873, 6.068], [4.234, 1.412, 6.069], [7.051, 4.223, 6.103], [7.051, 7.054, 6.056], [7.051, 9.868, 6.056], [7.051, 1.417, 6.103], [9.868, 4.229, 6.069], [9.873, 7.049, 6.068], [9.873, 9.873, 6.068], [9.868, 1.412, 6.07], [1.411, 4.233, 6.059], [1.411, 7.068, 6.06], [1.411, 9.854, 6.06], [1.411, 1.407, 6.058], [5.63, 5.668, 8.125], [5.636, 8.461, 8.148], [5.63, -0.028, 8.125], [5.649, 2.82, 8.205], [8.473, 5.668, 8.125], [8.466, 8.461, 8.148], [8.473, -0.028, 8.125], [8.454, 2.821, 8.206], [0.012, 5.656, 8.123], [0.009, 8.461, 8.142], [0.011, -0.015, 8.123], [0.006, 2.82, 8.108], [2.811, 5.656, 8.123], [2.812, 8.461, 8.142], [2.811, -0.015, 8.123], [2.817, 2.82, 8.108], [7.051, 7.057, 10.193], [7.051, 9.866, 10.193], [7.052, 1.32, 10.179], [7.051, 4.322, 10.177], [9.884, 7.056, 10.17], [9.884, 9.866, 10.17], [9.934, 1.393, 10.123], [9.935, 4.247, 10.123], [1.411, 7.054, 10.178], [1.411, 9.868, 10.178], [1.411, 1.411, 10.162], [1.411, 4.229, 10.162], [4.219, 7.056, 10.17], [4.218, 9.865, 10.17], [4.169, 1.393, 10.123], [4.168, 4.247, 10.122], [7.052, 2.823, 12.018]], "held_atoms": [0, 1, 2, 3, 4, 5, 6, 7, 8, 9, 10, 11, 12, 13, 14, 15, 16, 17, 18, 19, 20, 21, 22, 23, 24, 25, 26, 27, 28, 29, 30, 31], "kicked_atoms": [80], "direction_of_the_kick": [0, 0, 1], "moves_of_over_0.2_Å_by_the_end_of_the_trial_at_3.972_eV": {"Al 66": [0.0, 0.14, 0.48], "Al 67": [0.0, -0.15, 0.48], "Cl 80": [0.0, 0.0, 3.24]}}, "notes_on_the_results": {"doubts": ["At 3.765 eV much binding remained where the trajectory stopped, 0.79 eV (21% of the kick). That usually means that the fragment still shares charge with the slab, which r²SCAN exaggerates. Any further loss to the slab is neglected.", "At 3.972 eV much binding remained where the trajectory stopped, 0.77 eV (20% of the kick). That usually means that the fragment still shares charge with the slab, which r²SCAN exaggerates. Any further loss to the slab is neglected."]}, "run_times": ["r²SCAN relaxation in VASP (81 atoms): 2,230 s on 32 vCPUs (AMD EPYC).", "single point in VASP (r²SCAN), 7 runs (80 to 81 atoms): 137 to 605 s each on 32 vCPUs (AMD EPYC, Intel Xeon).", "single points of a free atom or molecule in VASP, in several spin states (r²SCAN) (1 atoms): 31 s on 16 vCPUs (AMD EPYC).", "a leg of a r²SCAN trajectory in VASP, 4 runs (81 atoms): 631 to 5,639 s each on 32 vCPUs (AMD EPYC, Intel Xeon).", "single points in VASP (r²SCAN, r²SCAN+rVV10, PBEsol, RPBE), 2 runs (80 to 81 atoms): 262 to 382 s each on 32 vCPUs (AMD EPYC, Intel Xeon).", "single points of a free atom or molecule in VASP, in several spin states (r²SCAN, r²SCAN+rVV10, PBEsol, RPBE) (1 atoms): 41 s on 16 vCPUs (AMD EPYC).", "r²SCAN single point in VASP, with Bader's charges by critic2 (81 atoms): 173 s on 32 vCPUs (AMD EPYC)."]}